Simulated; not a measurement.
{"reaction": "[Cd(H₂O)₇]²⁺ + C₆H₅O₇³⁻ ⇌ [Cd(C₆H₅O₇)(H₂O)₅]⁻ + 2 H₂O", "what": "Binding of C₆H₅O₇³⁻, to give Cd(II) with 1 × citrate, at a net charge of −1", "ligand": {"name": "citrate", "as_a_neutral_molecule": "C₆H₈O₇", "SMILES_without_its_movable_protons,_and_with_its_donors_numbered": "[O-:1]C(CC([O-:4])=[O:5])(CC([O-:6])=[O:7])C([O-:2])=[O:3]"}, "about": "An equilibrium in water at 25 °C and infinite dilution, of the sort that decides what wet etches, cleans and polishes dissolve and keep in solution. A complex here has one central atom, and is given in its lowest form found, with whatever number of bound waters that has. Ions and ligands are crossed to fill series, so many of these species would really precipitate, polymerise or react further, or form too slowly to be seen, and none of that is considered.", "series": ["Binding of C₆H₅O₇³⁻, to give M(II) with 1 × citrate, at a net charge of −1", "Binding of L, with a charge of −3, to give Cd(II) with 1 × L, at a net charge of −1", "Binding of C₆H₅O₇³⁻, to give Cd(II) with n × citrate, at a net charge of +2 − 3n"], "method": {"solvent": "There are two models of the water, both inside a continuum. The fuller one gives each solute 12 explicit outer waters, beyond any that are bound to its centre. The other has no outer waters. The continuum has no hydrogen bonds, and hydrates small or highly charged ions too weakly, so without outer waters a reaction that neutralises charge is often too favourable by many powers of ten.", "structures": "The learned potential OrbMol-v2, with a cheap continuum and corrections from DFT, searched the number of bound waters, the donors, the protons' places, the shape and the conformation. The lowest forms were then relaxed in B3LYP-D4 by PySCF, in C-PCM water with SMD's radii, with def2-SVP on H to F, def2-TZVP on heavier atoms (less the main groups' f functions), and diffuse functions on N, chalcogens and halogens. They were ranked by their free energy in ωB97M-V, the main method, less 8 kJ/mol for each bound water, which is our estimate of its gain from outer waters. The lowest was given outer waters, as were any close second and any likely form with one or two more bound waters, which may last only among outer ones. The lowest of those was then taken, by that method and the potential's vibrations, or by DFT's own where those were in doubt. It's used in every method. The model with no outer waters uses the form from which that cluster was begun, which needn't be its own lowest. Except under its clusters, a species is described below as it is with no outer waters.", "outer_waters": "The learned potential searched about 250 arrangements of the outer waters on that form, and B3LYP-D4 relaxed the whole of the likeliest cluster in which the solute keeps its protons and ligands. Its vibrations are from one-sided differences of DFT's forces, less the potential's estimate of their anharmonic error. A solute X has the chemical potential of X(H₂O)₁₂, less that of (H₂O)₁₂ at a twelfth of the liquid's concentration. One minimum so stands for the liquid's many arrangements. Bound waters may come off as it relaxes, which leaves more than 12 outer ones, and those further ones are subtracted at water's own chemical potential. The solute's conformation isn't searched again among the waters, so it may keep an inner hydrogen bond that they would really open. A free ligand, or an ion with only water's ligands, usually has the mean of two or three independent searches. Any CCSD(T) value with outer waters is ωB97M-V's, plus what CCSD(T) changes in the reaction without them, in which each proton is for this counted as H₃O⁺ less H₂O. There is none if a species has another form among the waters.", "free_energies": "All methods share the terms for nuclear motion: a rigid rotor with B3LYP-D4's unscaled harmonic vibrations, from differences of its forces, with Grimme's free-rotor entropy for modes under about 100 cm⁻¹. Small imaginary wavenumbers, which waters' nearly free turns often give, count as real. The terms include the spin's multiplicity and the symmetry number, which for a complex and its clusters is that of its donors on the nearest ideal polyhedron, halved if it's chiral and its ligand isn't. A linear complex has the whole molecule's, if that is larger. Other forms, conformers and orbital degeneracy aren't counted. Solutes are at 1 mol/L, and water is the pure liquid.", "energies": "Final energies are single points by PySCF, in the def2-TZVPD basis with density fitting, in SMD's continuum of water at 25 °C, with SMD18's radii for Br and I and at least 2 Å for each metal. Elements past Kr have def2's scalar-relativistic core potentials, and there is no other relativity, no spin–orbit coupling and no counterpoise correction. The second continuum is C-PCM, with 1.2 times the van der Waals radii (1.32 Å for H, and at least 2.4 Å for metals) and no surface tensions. The values in a vacuum are on the same structures. There most ions with two or more negative charges don't bind their last electrons, which only the basis holds in.", "water": "With outer waters, a water molecule's chemical potential is the step from (H₂O)₁₂ to (H₂O)₁₃, by the means of about 16 searches of each. Without them, it's that of one molecule in the continuum, at 55.34 mol/L.", "properties": "Charges, spins and Wiberg's bond orders are of ωB97M-V's orbitals in SMD, in intrinsic atomic orbitals that are built on the free atoms' Hartree–Fock orbitals. The frontier levels are that calculation's too, where the lowest empty one is often a diffuse state, and the dipole is about the centre of mass.", "tests": "Of 464 species that were searched again with twice the starts, 13 came out over 14 kJ/mol lower with outer waters, which is 2.5 powers of ten in a constant, and 13 as much higher. The largest fall was 25 kJ/mol. Of 925 searches of outer waters on ions that had several, 1 ended over 25 kJ/mol above their middle one, or the lower of two. Such a stray is left out, but wouldn't be noticed in a complex with a ligand, which nearly always has only one. In 189 reactions with no outer waters, ωB97M-V/def2-QZVPPD was 2.9 kJ/mol from the main method on average (4.2% of their free energies' mean size). In 189 reactions with no outer waters, ωB97M-V by Psi4 was 0.9 kJ/mol from the main method on average (1.3% of their free energies' mean size).", "runs": "The runs below include those on rival forms, whose warnings needn't apply to the forms that are used."}, "results": [{"model": "with 12 outer waters", "equation": "[Cd(H₂O)₇]²⁺ + C₆H₅O₇³⁻ ⇌ [Cd(C₆H₅O₇)(H₂O)₅]⁻ + 2 H₂O", "known_error": "Against 553 binding constants that were measured, or follow from measured constants, ωB97M-V's values with 12 outer waters were 2.5 powers of ten off on average (50% of their mean size), with a mean error of +1.8. The other methods' average misses were: PBE0-D3(BJ) 3.3, r²SCAN-D4 2.9, CCSD(T) 2.5 (on 131). Between like-charged cases that differ only in the ion or the ligand, the 2741 changes were off by 67% of their measured mean size, and 92% of the 1754 of a power of ten or more had the right sign. Within one oxidation state, the 2708 changes were off by 67% of their measured mean size, and 92% of the 1736 of a power of ten or more had the right sign. The check of ωB97M-V, whose marks were 2 powers of ten, 50% and 85%, was missed. For the 80 with a ligand that we class, like this one, as binding by three or more donors, the mean error was +6.2, with a standard deviation of 4.0. For the 16 with this case's charges, the mean error was +4.6, with a standard deviation of 1.6. For the 25 with this ion, the mean error was +1.1, with a standard deviation of 2.6. For the 14 with this ligand, the mean error was +4.2, with a standard deviation of 1.5.", "scatter": "Independent searches of one solute's outer waters scatter by about 6 kJ/mol, which here is a standard deviation of about 1.4 in the value.", "log₁₀ K of binding": {"ωB97M-V": 9.4, "PBE0-D3(BJ)": 10.9, "r²SCAN-D4": 11.2}, "agreement": "The 3 methods agree in sign, and span 1.8, or 19% of ωB97M-V's value. They share the structures and the model of the water, whose errors aren't in that spread."}, {"model": "with no outer waters", "equation": "[Cd(H₂O)₇]²⁺ + C₆H₅O₇³⁻ ⇌ [Cd(C₆H₅O₇)(H₂O)₅]⁻ + 2 H₂O", "known_error": "Against 553 binding constants that were measured, or follow from measured constants, ωB97M-V's values with no outer waters were 9.3 powers of ten off on average (185% of their mean size), with a mean error of +9.3. The other methods' average misses were: PBE0-D3(BJ) 10.0, r²SCAN-D4 10.1, LC-ωPBE-D3(BJ) 10.4, CCSD(T) 9.1 (on 188). Between like-charged cases that differ only in the ion or the ligand, the 2741 changes were off by 121% of their measured mean size, and 93% of the 1754 of a power of ten or more had the right sign. Within one oxidation state, the 2708 changes were off by 120% of their measured mean size, and 93% of the 1736 of a power of ten or more had the right sign. The check of ωB97M-V, whose marks were 2 powers of ten, 50% and 85%, was missed. For the 80 with a ligand that we class, like this one, as binding by three or more donors, the mean error was +16.8, with a standard deviation of 9.9. For the 16 with this case's charges, the mean error was +13.9, with a standard deviation of 3.7. For the 25 with this ion, the mean error was +6.9, with a standard deviation of 4.5. For the 14 with this ligand, the mean error was +14.1, with a standard deviation of 5.5.", "log₁₀ K of binding": {"ωB97M-V": 15.2, "PBE0-D3(BJ)": 16.2, "r²SCAN-D4": 16.4, "LC-ωPBE-D3(BJ)": 15.5}, "agreement": "The 4 methods agree in sign, and span 1.2, or 8% of ωB97M-V's value. They share the structures and the model of the water, whose errors aren't in that spread.", "in_another_continuum": {"ωB97M-V in C-PCM": 24.9}}], "free_energy's_parts_kJ_per_mol": {"ωB97M-V energy in a vacuum": -2125.5, "ωB97M-V SMD solvation": 2021.2, "B3LYP-D4 nuclear motion, with spin and symmetry": 17.5, "total with no outer waters": -86.9, "ωB97M-V change to the model with outer waters": 33.1, "total with 12 outer waters": -53.8}, "species": [{"species": "[Cd(H₂O)₇]²⁺", "spin": "singlet", "coordination_number": 7, "shape": "capped trigonal prismatic", "bonds_to_the_centre": [{"donor": "H₂O", "B3LYP-D4_lengths_Å": [2.363, 2.377, 2.39, 2.394, 2.402, 2.414, 2.434], "ωB97M-V_bond_orders": [0.1, 0.1, 0.09, 0.09, 0.09, 0.09, 0.08]}], "ωB97M-V_charges_e": {"Cd": 1.61, "H₂O, on average": 0.06}, "most_positive_proton": {"on": "O", "ωB97M-V_charge_e": 0.429, "B3LYP-D4_bond_length_Å": 0.971}, "ωB97M-V_levels_eV": {"highest filled": -11.826, "lowest empty": 0.205}, "ωB97M-V_dipole_D": 5.0, "ωB97M-V_SMD_solvation_energy_kJ_per_mol": -905.4, "B3LYP-D4_zero_point_energy_kJ_per_mol": 440.9, "B3LYP-D4_symmetric_stretch_of_the_bonds_to_the_centre_cm⁻¹": 290, "symmetry_number": 2, "searched": {"relaxations by the learned potential": 264, "constitutions ranked by DFT": 12, "forms that DFT began to relax": 7}, "other_forms": [{"form": "[Cd(H₂O)₆]²⁺", "spin": "singlet", "shape": "octahedral", "donors": {"H₂O": 6}, "free_energy_above_it_with_no_outer_waters_kJ_per_mol": {"ωB97M-V": -4.4, "PBE0-D3(BJ)": -9.8, "r²SCAN-D4": -1.4, "LC-ωPBE-D3(BJ)": -11.4}}, {"form": "[Cd(H₂O)₅]²⁺", "spin": "singlet", "shape": "trigonal bipyramidal", "donors": {"H₂O": 5}, "free_energy_above_it_with_no_outer_waters_kJ_per_mol": {"ωB97M-V": 10.3, "PBE0-D3(BJ)": 2.7, "r²SCAN-D4": 17.3, "LC-ωPBE-D3(BJ)": -0.6}}], "forms_compared_with_outer_waters": {"about": "Each is from its own search, and as DFT left it. Their free energies are by ωB97M-V and the learned potential's vibrations, and are unsure by about 10 kJ/mol. ", "forms": [{"form": "[Cd(H₂O)₇]²⁺", "spin": "singlet", "shape": "capped trigonal prismatic", "donors": {"H₂O": 7}, "free_energy_kJ_per_mol": 0}, {"form": "[Cd(H₂O)₆]²⁺", "spin": "singlet", "shape": "octahedral", "donors": {"H₂O": 6}, "free_energy_kJ_per_mol": 0}]}, "its_clusters_with_outer_waters": [{"hydrogen_bonds_given_to_the_outer_waters": 13, "hydrogen_bonds_taken_from_them": 3, "ωB97M-V_charge_on_them_e": 0.59, "B3LYP-D4_bonds_to_the_centre_Å": {"H₂O": [2.393, 2.398, 2.408, 2.408, 2.417, 2.456, 2.457]}, "ωB97M-V_chemical_potential_less_that_with_no_outer_waters_kJ_per_mol": -9.7}, {"hydrogen_bonds_given_to_the_outer_waters": 14, "hydrogen_bonds_taken_from_them": 4, "ωB97M-V_charge_on_them_e": 0.58, "B3LYP-D4_bonds_to_the_centre_Å": {"H₂O": [2.386, 2.4, 2.403, 2.42, 2.434, 2.437, 2.493]}, "ωB97M-V_chemical_potential_less_that_with_no_outer_waters_kJ_per_mol": -15.1}]}, {"species": "C₆H₅O₇³⁻", "spin": "singlet", "the_ligands'_movable_protons_are_on": {"alcohol O": 1}, "most_positive_proton": {"on": "O", "ωB97M-V_charge_e": 0.385, "B3LYP-D4_bond_length_Å": 0.98}, "ωB97M-V_most_negative_donor's_charge_e": -0.79, "ωB97M-V_levels_eV": {"highest filled": -9.117, "lowest empty": 1.081}, "ωB97M-V_dipole_D": 4.81, "ωB97M-V_SMD_solvation_energy_kJ_per_mol": -1658.4, "B3LYP-D4_zero_point_energy_kJ_per_mol": 300.8, "symmetry_number": 1, "searched": {"relaxations by the learned potential": 264, "constitutions ranked by DFT": 3, "forms that DFT began to relax": 4}, "its_clusters_with_outer_waters": [{"hydrogen_bonds_given_to_the_outer_waters": 0, "hydrogen_bonds_taken_from_them": 10, "ωB97M-V_charge_on_them_e": -0.82, "ωB97M-V_chemical_potential_less_that_with_no_outer_waters_kJ_per_mol": -39.9}, {"hydrogen_bonds_given_to_the_outer_waters": 0, "hydrogen_bonds_taken_from_them": 12, "ωB97M-V_charge_on_them_e": -0.9, "ωB97M-V_chemical_potential_less_that_with_no_outer_waters_kJ_per_mol": -43.4}, {"hydrogen_bonds_given_to_the_outer_waters": 0, "hydrogen_bonds_taken_from_them": 12, "ωB97M-V_charge_on_them_e": -0.86, "ωB97M-V_chemical_potential_less_that_with_no_outer_waters_kJ_per_mol": -43.7}]}, {"species": "[Cd(C₆H₅O₇)(H₂O)₅]⁻", "spin": "singlet", "coordination_number": 7, "shape": "capped trigonal prismatic", "opposite_each_other": ["H₂O and H₂O", "H₂O and carboxyl O (like atom 2) of C₆H₅O₇"], "bonds_to_the_centre": [{"donor": "carboxyl O (like atom 2) of C₆H₅O₇", "B3LYP-D4_lengths_Å": [2.294], "ωB97M-V_bond_orders": [0.12]}, {"donor": "alcohol OH of C₆H₅O₇", "B3LYP-D4_lengths_Å": [2.453], "ωB97M-V_bond_orders": [0.08]}, {"donor": "H₂O", "B3LYP-D4_lengths_Å": [2.385, 2.389, 2.402, 2.407, 2.456], "ωB97M-V_bond_orders": [0.09, 0.1, 0.1, 0.09, 0.07]}], "ωB97M-V_charges_e": {"Cd": 1.59, "C₆H₅O₇": -2.65, "H₂O, on average": 0.01}, "the_ligands'_movable_protons_are_on": {"alcohol O, bound to the centre": 1}, "most_positive_proton": {"on": "O", "ωB97M-V_charge_e": 0.427, "B3LYP-D4_bond_length_Å": 0.971}, "ωB97M-V_levels_eV": {"highest filled": -9.525, "lowest empty": 0.532}, "ωB97M-V_dipole_D": 24.45, "ωB97M-V_SMD_solvation_energy_kJ_per_mol": -481.1, "B3LYP-D4_zero_point_energy_kJ_per_mol": 628.8, "symmetry_number": 0.5, "searched": {"relaxations by the learned potential": 924, "constitutions ranked by DFT": 96, "forms that DFT began to relax": 24}, "other_forms": [{"form": "[Cd(C₆H₅O₇)(H₂O)₃]⁻", "spin": "singlet", "shape": "octahedral", "donors": {"alcohol OH of C₆H₅O₇": 1, "carboxyl O (like atom 4) of C₆H₅O₇": 1, "carboxyl O (like atom 2) of C₆H₅O₇": 1, "H₂O": 3}, "the_ligands'_movable_protons_are_on": {"alcohol O, bound to the centre": 1}, "free_energy_above_it_with_no_outer_waters_kJ_per_mol": {"ωB97M-V": -12.5, "PBE0-D3(BJ)": -16.0, "r²SCAN-D4": -4.3, "LC-ωPBE-D3(BJ)": -25.4}}, {"form": "[Cd(C₆H₅O₇)(H₂O)₄]⁻", "spin": "singlet", "shape": "capped octahedral", "donors": {"alcohol OH of C₆H₅O₇": 1, "carboxyl O (like atom 4) of C₆H₅O₇": 1, "carboxyl O (like atom 2) of C₆H₅O₇": 1, "H₂O": 4}, "the_ligands'_movable_protons_are_on": {"alcohol O, bound to the centre": 1}, "free_energy_above_it_with_no_outer_waters_kJ_per_mol": {"ωB97M-V": -1.2, "PBE0-D3(BJ)": -1.1, "r²SCAN-D4": 3.1, "LC-ωPBE-D3(BJ)": -6.3}}], "B3LYP-D4_harmonic_wavenumbers_cm⁻¹": "55i 28 38 50 61 71 77 79 87 97 105 109 112 117 120 134 140 162 172 184 197 205 224 228 241 251 256 275 306 313 327 350 375 380 386 409 415 438 470 474 483 507 511 524 546 576 634 694 710 752 757 812 830 841 856 901 919 946 960 964 1070 1085 1143 1171 1261 1296 1305 1388 1410 1417 1426 1450 1478 1546 1569 1578 1589 1599 1604 1606 1611 3057 3080 3145 3158 3182 3241 3356 3473 3756 3757 3807 3807 3807 3833 3834", "B3LYP-D4_atoms_Å": "Cd 0.000 0.000 0.000; O 0.474 2.394 -0.250; C -0.680 3.239 -0.262; C -0.508 4.298 -1.373; C -0.235 3.691 -2.756; O 0.655 2.769 -2.802; O -0.849 4.125 -3.753; C -0.778 3.914 1.124; C -0.725 2.869 2.239; O -1.778 2.205 2.472; O 0.379 2.673 2.826; C -1.974 2.411 -0.552; O -1.869 1.151 -0.670; O -3.044 3.043 -0.675; H 0.365 4.920 -1.113; H -1.388 4.949 -1.411; H -1.718 4.478 1.179; H 0.066 4.609 1.224; O -1.476 -1.802 -0.779; O -1.239 -0.389 2.005; O 0.694 0.037 -2.304; O 1.592 0.472 1.736; O 1.396 -1.934 0.030; H 0.809 2.412 -1.188; H -1.093 -2.247 -1.552; H -2.263 -1.349 -1.124; H -1.495 0.528 2.296; H -2.074 -0.826 1.779; H 1.618 -0.237 -2.415; H 0.657 0.965 -2.634; H 2.427 0.772 1.345; H 1.222 1.272 2.189; H 2.287 -1.722 0.351; H 1.529 -2.298 -0.860", "forms_compared_with_outer_waters": {"about": "Each is from its own search, and as DFT left it. Their free energies are by ωB97M-V and the learned potential's vibrations, and are unsure by about 10 kJ/mol. ", "forms": [{"form": "[Cd(C₆H₅O₇)(H₂O)₅]⁻", "spin": "singlet", "shape": "pentagonal bipyramidal", "donors": {"alcohol OH of C₆H₅O₇": 1, "carboxyl O (like atom 2) of C₆H₅O₇": 1, "H₂O": 5}, "the_ligands'_movable_protons_are_on": {"alcohol O, bound to the centre": 1}, "free_energy_kJ_per_mol": 0}, {"form": "[Cd(C₆H₅O₇)(H₂O)₃]⁻", "spin": "singlet", "shape": "octahedral", "donors": {"alcohol OH of C₆H₅O₇": 1, "carboxyl O (like atom 4) of C₆H₅O₇": 1, "carboxyl O (like atom 2) of C₆H₅O₇": 1, "H₂O": 3}, "the_ligands'_movable_protons_are_on": {"alcohol O, bound to the centre": 1}, "free_energy_kJ_per_mol": 3}]}, "its_clusters_with_outer_waters": [{"hydrogen_bonds_given_to_the_outer_waters": 7, "hydrogen_bonds_taken_from_them": 11, "ωB97M-V_charge_on_them_e": -0.18, "B3LYP-D4_bonds_to_the_centre_Å": {"carboxyl O (like atom 2) of C₆H₅O₇": [2.262], "alcohol OH of C₆H₅O₇": [2.564], "H₂O": [2.346, 2.397, 2.41, 2.416, 2.444]}, "ωB97M-V_chemical_potential_less_that_with_no_outer_waters_kJ_per_mol": -39.7}], "the_first_cluster's_B3LYP-D4_atoms_Å": "Cd 0.000 0.000 0.000; O 0.643 2.479 0.114; C -0.465 3.364 0.232; C -0.293 4.533 -0.766; C -0.159 4.017 -2.205; O 0.780 3.180 -2.413; O -0.965 4.408 -3.085; C -0.498 3.868 1.692; C -0.367 2.704 2.669; O -1.406 2.038 2.956; O 0.783 2.420 3.119; C -1.790 2.624 -0.112; O -1.744 1.392 -0.371; O -2.850 3.298 -0.144; H 0.633 5.067 -0.502; H -1.136 5.227 -0.679; H -1.442 4.399 1.871; H 0.340 4.562 1.833; O -1.816 -1.330 -0.952; O -1.000 -0.530 2.113; O 1.072 0.419 -2.124; O 1.932 0.299 1.410; O 1.211 -1.991 -0.276; H 0.983 2.598 -0.807; H -1.455 -2.176 -1.296; H -2.142 -0.846 -1.749; H -1.131 0.357 2.527; H -1.919 -0.833 1.904; H 2.016 0.469 -1.824; H 0.860 1.335 -2.411; H 2.127 -0.557 1.859; H 1.676 0.948 2.093; H 1.497 -2.356 0.588; H 0.730 -2.681 -0.780; O -3.988 1.622 1.923; H -3.932 2.171 1.117; H -3.122 1.800 2.354; O -3.201 2.648 -2.989; H -3.357 2.796 -2.035; H -2.438 3.237 -3.175; O -0.327 -3.333 -2.131; H -0.243 -2.710 -2.901; H -0.532 -4.207 -2.496; O -1.647 1.014 5.551; H -1.630 1.369 4.635; H -0.704 0.819 5.710; O 3.465 0.732 -0.863; H 4.116 0.017 -0.926; H 3.044 0.620 0.020; O 3.078 3.559 2.116; H 2.233 3.191 2.469; H 3.025 3.382 1.165; O 0.343 -1.815 4.155; H -0.238 -1.443 3.450; H 0.699 -1.007 4.591; O 2.201 -2.290 2.282; H 1.576 -2.238 3.056; H 3.016 -2.698 2.610; O -3.529 -1.078 1.256; H -3.763 -0.128 1.372; H -3.098 -1.150 0.377; O -2.614 -0.027 -3.256; H -3.411 -0.397 -3.664; H -2.791 0.946 -3.171; O 1.149 0.646 5.148; H 1.040 1.292 4.401; H 1.991 0.865 5.572; O -0.154 -1.286 -3.923; H -1.035 -0.863 -3.827; H 0.415 -0.723 -3.349"}], "run_times": ["a search by a learned potential (OrbMol-v2, with a cheap continuum), with single points by B3LYP-D4 in C-PCM water in PySCF, 2 runs (3 to 25 atoms): 18 to 315 s each on 8 vCPUs (AMD EPYC).", "relaxation of the likeliest forms by B3LYP-D4 in C-PCM water, in PySCF, 4 runs (16 to 25 atoms): 116 to 539 s each on 8 vCPUs (AMD EPYC, Intel Xeon).", "a search by a learned potential (OrbMol-v2, with a cheap continuum), with single points and forces by B3LYP-D4 in C-PCM water in PySCF (25 atoms): 228 s on 8 vCPUs (Intel Xeon).", "relaxation of the likeliest forms by B3LYP-D4 in C-PCM water, in PySCF (3 atoms): 17 s on 4 vCPUs (AMD EPYC).", "vibrations by B3LYP-D4 in C-PCM water, in PySCF (3 atoms): 5 s on 4 vCPUs (AMD EPYC).", "def2-TZVPD single points in PySCF, in four functionals in SMD water, and in ωB97M-V also in C-PCM and a vacuum, 10 runs (3 to 22 atoms): 11 to 808 s each on 4 vCPUs (AMD EPYC, Intel Xeon).", "vibrations by B3LYP-D4 in C-PCM water, in PySCF, 6 runs (16 to 28 atoms): 158 to 1,457 s each on 16 vCPUs (AMD EPYC, Intel Xeon).", "a search of outer waters by a learned potential (OrbMol-v2, with a cheap continuum), 9 runs (54 to 70 atoms): 699 to 2,177 s each on 32 vCPUs (AMD EPYC, Intel Xeon).", "relaxation with outer waters by B3LYP-D4 in C-PCM water, in PySCF, 7 runs (54 to 58 atoms): 500 to 922 s each on 16 vCPUs (AMD EPYC, Intel Xeon).", "def2-TZVPD single points in PySCF, in three functionals in SMD water, 6 runs (54 to 64 atoms): 701 to 1,402 s each on 32 vCPUs (AMD EPYC).", "def2-TZVPD single points in PySCF, in three functionals in SMD water, 2 runs (55 atoms): 931 to 1,082 s each on 16 vCPUs (AMD EPYC).", "vibrations with outer waters by B3LYP-D4 in C-PCM water, in PySCF, 15 runs (54 to 70 atoms): 1,976 to 4,177 s each on 32 vCPUs (AMD EPYC, Intel Xeon).", "a search by a learned potential (OrbMol-v2, with a cheap continuum), with single points by B3LYP-D4 in C-PCM water in PySCF, 2 runs (18 to 31 atoms): 146 to 1,103 s each on 16 vCPUs (AMD EPYC, Intel Xeon).", "relaxation of the likeliest forms by B3LYP-D4 in C-PCM water, in PySCF, 3 runs (28 to 37 atoms): 1,178 to 1,964 s each on 16 vCPUs (AMD EPYC).", "a search by a learned potential (OrbMol-v2, with a cheap continuum), with single points and forces by B3LYP-D4 in C-PCM water in PySCF, 2 runs (34 to 37 atoms): 1,267 to 1,360 s each on 16 vCPUs (Intel Xeon).", "def2-TZVPD single points in PySCF, in four functionals in SMD water, and in ωB97M-V also in C-PCM and a vacuum, 6 runs (25 to 31 atoms): 744 to 1,349 s each on 8 vCPUs (AMD EPYC, Intel Xeon).", "def2-TZVPD single points in PySCF, in four functionals in SMD water, and in ωB97M-V also in C-PCM and a vacuum, 4 runs (34 atoms): 814 to 867 s each on 16 vCPUs (AMD EPYC, Intel Xeon).", "vibrations by B3LYP-D4 in C-PCM water, in PySCF, 2 runs (31 to 34 atoms): 1,269 to 1,658 s each on 32 vCPUs (AMD EPYC).", "relaxation with outer waters by B3LYP-D4 in C-PCM water, in PySCF, 2 runs (64 to 70 atoms): 1,037 to 1,509 s each on 32 vCPUs (AMD EPYC).", "def2-TZVPD single points in PySCF, in three functionals in SMD water (70 atoms): 1,433 s on 60 vCPUs (AMD EPYC)."]}